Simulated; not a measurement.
{"series": "The ions of TiCl₄₋ₙ(NMe2)ₙ, in the gas", "what_changes": "the number of Cl ligands that NMe2 replaces, n", "about": "These values are gathered from the members' own records, and the series may have further members that aren't given here. A pair of members is compared in the methods that have both. The methods disagree on it if two put it in opposite orders, each by more than any stated margin, and it's otherwise too close to tell if one is within that margin. Signs are counted likewise. A percentage is null where the mean size is within the margin. Agreement between methods doesn't show that they're right.", "quantities": [{"quantity": "the vertical ionisation energy, in eV", "methods_and_checks": ["Single points in PySCF, in a triple-zeta basis with diffuse functions (quadruple zeta for CCSD(T)), on ωB97X-D3(BJ) structures, with a shared spin–orbit shift and, unless the value is vertical, zero-point energy. A member may never have been made. The check that follows covers only the members that are marked as within it. On 24 measured vertical ionisation energies of transition metals' compounds (d⁰ and d¹⁰ halides and oxides, metallocenes and two carbonyls), ωB97M-V is off by a mean of 0.22 eV (2.3%), which passes the limit of 5% that was set beforehand, as do its trends."], "members": [{"member": "TiCl4", "note": "It's within the check.", "ωB97M-V": 11.83, "PBE0-D3(BJ)": 11.47, "r²SCAN-D4": 11.17, "B2GP-PLYP-D3(BJ)": 11.67, "CCSD(T)": 11.81}, {"member": "TiCl3(NMe2)", "ωB97M-V": 9.4, "PBE0-D3(BJ)": 9.21, "r²SCAN-D4": 9.06, "B2GP-PLYP-D3(BJ)": 9.44, "CCSD(T)": 9.55}, {"member": "TiCl2(NMe2)2", "ωB97M-V": 8.64, "PBE0-D3(BJ)": 8.45, "r²SCAN-D4": 8.31, "B2GP-PLYP-D3(BJ)": 8.61}, {"member": "Ti(NMe2)4", "note": "In the reference determinant of B2GP-PLYP-D3(BJ), Ti(NMe2)4⁺ at the neutral's structure is a mixture of spins (⟨S²⟩ is 0.96, against 0.75 for a pure doublet), which makes B2GP-PLYP-D3(BJ) less sure.", "ωB97M-V": 7.5, "PBE0-D3(BJ)": 7.12, "r²SCAN-D4": 6.79, "B2GP-PLYP-D3(BJ)": 7.41}], "agreement": {"margin": 0.05, "all methods": {"on_each_member's_sign": {"agree": 4, "disagree": 0}, "on_each_pair's_order": {"agree": 6, "disagree": 0}}, "PBE0-D3(BJ) against ωB97M-V": {"on_each_member's_sign": {"agree": 4, "disagree": 0}, "on_each_pair's_order": {"agree": 6, "disagree": 0}, "mean_difference": -0.28, "mean_absolute_difference_as_percent_of_the_mean_size": 3.0, "mean_absolute_difference_in_changes_between_members_as_percent_of_their_mean_size": 5.4}, "r²SCAN-D4 against ωB97M-V": {"on_each_member's_sign": {"agree": 4, "disagree": 0}, "on_each_pair's_order": {"agree": 6, "disagree": 0}, "mean_difference": -0.51, "mean_absolute_difference_as_percent_of_the_mean_size": 5.5, "mean_absolute_difference_in_changes_between_members_as_percent_of_their_mean_size": 10.6}, "B2GP-PLYP-D3(BJ) against ωB97M-V": {"on_each_member's_sign": {"agree": 4, "disagree": 0}, "on_each_pair's_order": {"agree": 6, "disagree": 0}, "mean_difference": -0.06, "mean_absolute_difference_as_percent_of_the_mean_size": 0.9, "mean_absolute_difference_in_changes_between_members_as_percent_of_their_mean_size": 4.8}, "CCSD(T) against ωB97M-V": {"on_each_member's_sign": {"agree": 2, "disagree": 0}, "on_each_pair's_order": {"agree": 1, "disagree": 0}, "mean_difference": 0.065, "mean_absolute_difference_as_percent_of_the_mean_size": 0.8, "mean_absolute_difference_in_changes_between_members_as_percent_of_their_mean_size": 7.0}}}, {"quantity": "the adiabatic ionisation energy, in eV", "methods_and_checks": ["Single points in PySCF, in a triple-zeta basis with diffuse functions (quadruple zeta for CCSD(T)), on ωB97X-D3(BJ) structures, with a shared spin–orbit shift and, unless the value is vertical, zero-point energy. A member may never have been made. Each ion has the lowest form that any start reached. Other isomers weren't searched for, and may lie lower. The check that follows covers only the members that are marked as within it. On 23 measured adiabatic ionisation energies of transition metals' compounds (small oxides, carbonyls, Cp compounds and three monofluorides), ωB97M-V is off by a mean of 0.22 eV (2.9%), which passes the limit of 5% that was set beforehand, as do its trends."], "members": [{"member": "TiCl4", "ωB97M-V": 11.32, "PBE0-D3(BJ)": 11.15, "r²SCAN-D4": 11.11, "B2GP-PLYP-D3(BJ)": 11.29, "CCSD(T)": 11.39}, {"member": "TiCl3(NMe2)", "note": "In ωB97M-V the form found of TiCl3(NMe2)⁺ lies 0.09 eV above TiCl3 and NMe2⁺ (rearranged), so it's at best metastable, and a loose complex of those would be lower.", "ωB97M-V": 8.74, "PBE0-D3(BJ)": 8.59, "r²SCAN-D4": 8.49, "B2GP-PLYP-D3(BJ)": 8.77, "CCSD(T)": 8.88}, {"member": "TiCl2(NMe2)2", "note": "In the reference determinant of B2GP-PLYP-D3(BJ), TiCl2(NMe2)2⁺ is a mixture of spins (⟨S²⟩ is 1.12, against 0.75 for a pure doublet), which makes B2GP-PLYP-D3(BJ) less sure.", "ωB97M-V": 7.91, "PBE0-D3(BJ)": 7.69, "r²SCAN-D4": 7.56, "B2GP-PLYP-D3(BJ)": 8.22}, {"member": "Ti(NMe2)4", "ωB97M-V": 6.81, "PBE0-D3(BJ)": 6.64, "r²SCAN-D4": 6.5, "B2GP-PLYP-D3(BJ)": 6.71}], "agreement": {"margin": 0.05, "all methods": {"on_each_member's_sign": {"agree": 4, "disagree": 0}, "on_each_pair's_order": {"agree": 6, "disagree": 0}}, "PBE0-D3(BJ) against ωB97M-V": {"on_each_member's_sign": {"agree": 4, "disagree": 0}, "on_each_pair's_order": {"agree": 6, "disagree": 0}, "mean_difference": -0.177, "mean_absolute_difference_as_percent_of_the_mean_size": 2.0, "mean_absolute_difference_in_changes_between_members_as_percent_of_their_mean_size": 1.5}, "r²SCAN-D4 against ωB97M-V": {"on_each_member's_sign": {"agree": 4, "disagree": 0}, "on_each_pair's_order": {"agree": 6, "disagree": 0}, "mean_difference": -0.28, "mean_absolute_difference_as_percent_of_the_mean_size": 3.2, "mean_absolute_difference_in_changes_between_members_as_percent_of_their_mean_size": 3.3}, "B2GP-PLYP-D3(BJ) against ωB97M-V": {"on_each_member's_sign": {"agree": 4, "disagree": 0}, "on_each_pair's_order": {"agree": 6, "disagree": 0}, "mean_difference": 0.0525, "mean_absolute_difference_as_percent_of_the_mean_size": 1.4, "mean_absolute_difference_in_changes_between_members_as_percent_of_their_mean_size": 9.0}, "CCSD(T) against ωB97M-V": {"on_each_member's_sign": {"agree": 2, "disagree": 0}, "on_each_pair's_order": {"agree": 1, "disagree": 0}, "mean_difference": 0.105, "mean_absolute_difference_as_percent_of_the_mean_size": 1.0, "mean_absolute_difference_in_changes_between_members_as_percent_of_their_mean_size": 2.7}}}, {"quantity": "the adiabatic electron affinity, in eV", "methods_and_checks": ["Single points in PySCF, in a triple-zeta basis with diffuse functions (quadruple zeta for CCSD(T)), on ωB97X-D3(BJ) structures, with a shared spin–orbit shift and, unless the value is vertical, zero-point energy. A member may never have been made. Each ion has the lowest form that any start reached. Other isomers weren't searched for, and may lie lower. The check that follows covers only the members that are marked as within it. On 36 measured adiabatic electron affinities of transition metals' compounds (mostly oxides and carbonyls, with only two halides), ωB97M-V is off by a mean of 0.20 eV (9.8%), which passes the limit of 12% that was set beforehand, as do its trends."], "members": [{"member": "TiCl4", "note": "ωB97M-V is 0.38 eV from CCSD(T) for this value, so the main value is unsure. CCSD(T) is unsure, since its triples move it by 0.69 eV for this value.", "ωB97M-V": 3.11, "PBE0-D3(BJ)": 2.84, "r²SCAN-D4": 2.45, "B2GP-PLYP-D3(BJ)": 2.64, "CCSD(T)": 2.73}, {"member": "TiCl3(NMe2)", "note": "ωB97M-V is 0.37 eV from CCSD(T) for this value, so the main value is unsure.", "ωB97M-V": 2.34, "PBE0-D3(BJ)": 2.11, "r²SCAN-D4": 1.77, "B2GP-PLYP-D3(BJ)": 1.87, "CCSD(T)": 1.96}, {"member": "TiCl2(NMe2)2", "ωB97M-V": 1.64, "PBE0-D3(BJ)": 1.43, "r²SCAN-D4": 1.13, "B2GP-PLYP-D3(BJ)": 1.17}, {"member": "Ti(NMe2)4", "ωB97M-V": 0.54, "PBE0-D3(BJ)": 0.37, "r²SCAN-D4": 0.13, "B2GP-PLYP-D3(BJ)": 0.12}], "agreement": {"margin": 0.05, "all methods": {"on_each_member's_sign": {"agree": 4, "disagree": 0}, "on_each_pair's_order": {"agree": 6, "disagree": 0}}, "PBE0-D3(BJ) against ωB97M-V": {"on_each_member's_sign": {"agree": 4, "disagree": 0}, "on_each_pair's_order": {"agree": 6, "disagree": 0}, "mean_difference": -0.22, "mean_absolute_difference_as_percent_of_the_mean_size": 11.5, "mean_absolute_difference_in_changes_between_members_as_percent_of_their_mean_size": 3.8}, "r²SCAN-D4 against ωB97M-V": {"on_each_member's_sign": {"agree": 4, "disagree": 0}, "on_each_pair's_order": {"agree": 6, "disagree": 0}, "mean_difference": -0.537, "mean_absolute_difference_as_percent_of_the_mean_size": 28.2, "mean_absolute_difference_in_changes_between_members_as_percent_of_their_mean_size": 9.6}, "B2GP-PLYP-D3(BJ) against ωB97M-V": {"on_each_member's_sign": {"agree": 4, "disagree": 0}, "on_each_pair's_order": {"agree": 6, "disagree": 0}, "mean_difference": -0.457, "mean_absolute_difference_as_percent_of_the_mean_size": 24.0, "mean_absolute_difference_in_changes_between_members_as_percent_of_their_mean_size": 1.8}, "CCSD(T) against ωB97M-V": {"on_each_member's_sign": {"agree": 2, "disagree": 0}, "on_each_pair's_order": {"agree": 1, "disagree": 0}, "mean_difference": -0.38, "mean_absolute_difference_as_percent_of_the_mean_size": 13.9, "mean_absolute_difference_in_changes_between_members_as_percent_of_their_mean_size": 0.0}}}, {"quantity": "the peak of the total cross section for ionisation by electrons, in Å²", "methods_and_checks": ["The binary-encounter-Bethe (BEB) model, on PySCF's Hartree–Fock orbitals with its threshold moved to DFT's ionisation energy, or on G₀W₀'s levels from ωB97X-D3(BJ). Both have core potentials beyond Ne. On 1 measured peak cross section of a transition metal's compound, BEB on Hartree–Fock's levels is off by 0.30 Å² (2.0%), but that is too few to judge."], "members": [{"member": "TiCl4", "BEB on Hartree–Fock's levels": 14.7, "BEB on G₀W₀'s levels": 16.5}, {"member": "TiCl3(NMe2)", "BEB on Hartree–Fock's levels": 19.1, "BEB on G₀W₀'s levels": 21.9}, {"member": "TiCl2(NMe2)2", "BEB on Hartree–Fock's levels": 24.1, "BEB on G₀W₀'s levels": 27.7}, {"member": "Ti(NMe2)4", "BEB on Hartree–Fock's levels": 35.1, "BEB on G₀W₀'s levels": 40.3}], "agreement": {"BEB on G₀W₀'s levels against BEB on Hartree–Fock's levels": {"on_each_member's_sign": {"agree": 4, "disagree": 0}, "on_each_pair's_order": {"agree": 6, "disagree": 0}, "mean_difference": 3.35, "mean_absolute_difference_as_percent_of_the_mean_size": 14.4, "mean_absolute_difference_in_changes_between_members_as_percent_of_their_mean_size": 16.6}}}, {"quantity": "the mean static electronic polarisability, in Å³", "methods_and_checks": ["ωB97M-V without its VV10 term, in PySCF, with all electrons in x2c-TZVPPall and diffuse functions. The polarisability is the electronic part alone, from the dipole in small static fields. The check that follows covers only the members that are marked as within it. On 16 measured polarisabilities (of hydrides, halides, three metallocenes and OsO4), ωB97M-V is off by a mean of 0.31 Å³ (3.6%), which passes the limit of 6% that was set beforehand, as do its trends."], "members": [{"member": "TiCl4", "ωB97M-V": 13.9}, {"member": "TiCl3(NMe2)", "ωB97M-V": 17.2}, {"member": "TiCl2(NMe2)2", "ωB97M-V": 20.6}, {"member": "Ti(NMe2)4", "ωB97M-V": 27.4}]}]}